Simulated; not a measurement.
{"formula": "Ca5MgZn2", "space_group": "I4/mcm", "property": "electric field gradients and quadrupole couplings", "method": {"name": "r²SCAN", "program": "dft", "known_error": "In our tests on 74 crystals, 83 quadrupole couplings of various elements lay typically 10% from the measured ones, and within 25% four times in five, though small ones can be far off."}, "notes": ["The gradients are for atoms at rest. Vzz is the tensor's principal value of largest size. A coupling is the size of eQVzz/h, for the isotope's tabulated quadrupole moment Q (Stone, IAEA, INDC(NDS)-0833, 2021). A site's number counts its element's sites in the structure's order."], "caution": "Some of these results are doubtful; see the notes after them.", "structure": {"cell": {"a": 8.185, "c": 15.062}, "sites": [["Ca", "4c", 0, 0, 0], ["Ca", "16l", 0.1667, 0.6667, 0.1401], ["Mg", "4a", 0, 0, 0.25], ["Zn", "8h", 0.3833, 0.8833, 0]], "relaxed_in": "r²SCAN", "starting_structure": "a calculated one from the Alexandria database"}, "values": {"sites": {"Ca1": {"Vzz_1e21_V_per_m2": 0.72, "asymmetry": 0.0, "isotope": "43Ca", "quadrupole_coupling_size_MHz": 0.71, "highest_NQR_line_MHz": 0.152}, "Ca2": {"Vzz_1e21_V_per_m2": -0.42, "asymmetry": 0.72, "isotope": "43Ca", "quadrupole_coupling_size_MHz": 0.415, "highest_NQR_line_MHz": 0.084}, "Mg": {"Vzz_1e21_V_per_m2": -0.3, "asymmetry": 0.0, "isotope": "25Mg", "quadrupole_coupling_size_MHz": 1.43, "highest_NQR_line_MHz": 0.43}, "Zn": {"Vzz_1e21_V_per_m2": -2.79, "asymmetry": 0.19, "Vzz_axis": "at right angles to c (towards a neighbouring Zn)", "isotope": "67Zn", "quadrupole_coupling_size_MHz": 8.24, "highest_NQR_line_MHz": 2.46}}}, "ground_state": {"method": "r²SCAN", "program": "dft", "energy_above_hull_meV_per_atom": 5, "magnetic_order": "none"}, "notes_on_the_results": {"notes": ["At Ca1, Ca2 and Mg, a coarser mesh of k-points may change the gradient by up to a quarter, or by 0.04 × 10²¹ V/m² where it is small."]}, "run_times": {"this_property": ["r²SCAN single point with electric field gradients, 2 runs (16 atoms): 9 s (200 k-points) and 15 s (432 k-points) on 16 vCPUs (AMD EPYC)."]}}